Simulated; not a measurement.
{"formula": "Cs2RbHgH5", "space_group": "I4/mcm", "property": "relaxed structure and formation energy", "method": {"name": "r²SCAN", "program": "our DFT code", "known_error": "On compounds other than oxides and halides in our tests, it missed measured formation enthalpies by 0.06 eV per atom and volumes by 1.6% on average. Its competing phases and elements may have used any of our builds. Put on one zero, their energies agreed within 0.13 meV per atom in nine of ten, but about one magnetic run in fifty ended in another state."}, "notes": ["A learned potential took the relaxation's first steps, and DFT finished it. No distortion of lower symmetry was looked for, except any that an order of spins or orbitals brings, so the crystal may be unstable against one.", "The values with spin–orbit coupling rest on a further run, with no atom moved. All the others leave it out. In our tests on six compounds, our DFT code and VASP differed by 0.01 eV per atom on average in the coupling's effect on the formation energy.", "The hull is built from a list of measured and predicted phases of these elements, in the same method. Most of those were relaxed by a learned potential and then loosely by DFT, which in a few left the potential's cell as it was.", "The formation energy leaves out zero-point energy, which matters with so much hydrogen.", "A label such as H1 counts that element's sites, in the structure's order.", "The formation energy is relative to bcc Cs, bcc Rb, solid Hg and H₂ molecules.", "Our list of phases has no other structure of this formula, so none was compared.", "The gap in r²SCAN is typically 20 to 30% too narrow, by our tests."], "values": {"formation_energy_eV_per_atom": -0.206, "energy_above_hull_meV_per_atom": 15, "cohesive_energy_eV_per_atom": 1.79, "band_gap_eV": 3.05, "gap_is_direct": true, "least_direct_gap_eV": 3.05, "density_g_per_cm3": 4.28, "volume_Å3_per_atom": 23.99, "magnetic_order": "none", "formation_energy_with_spin_orbit_eV_per_atom": -0.222, "band_gap_with_spin_orbit_eV": 3.06, "least_direct_gap_with_spin_orbit_eV": 3.06, "dimensions_of_bonding": 3, "is_polar": false, "nearest_neighbours_Å": {"Hg–H": 1.8, "Cs–H": 3.05, "Rb–H": 3.13}, "neighbours": {"Cs": "8 H (2 at 3.05, 2 at 3.09 and 4 at 3.30 Å)", "Rb": "10 H (2 at 3.13 and 8 at 3.46 Å)", "Hg": "4 H at 1.80 Å [HgH₄ tetrahedron]", "H1": "4 Cs at 3.05 Å and 2 Rb at 3.13 Å", "H2": "1 Hg at 1.80 Å, 3 Cs (1 at 3.09 and 2 at 3.30 Å) and 2 Rb at 3.46 Å"}, "shortest_distances_of_other_pairs_Å": {"Cs–Hg": 3.78}, "lowest_mixture_of_other_formulas": [{"formula": "Cs2HgH4", "space_group": "Pnma", "share_of_atoms": 0.778, "formation_energy_eV_per_atom": -0.211, "structure_is_by_analogy": true}, {"formula": "RbH", "space_group": "Fm-3m", "share_of_atoms": 0.222, "formation_energy_eV_per_atom": -0.257, "structure_is_from": "the Materials Project"}], "energy_above_that_mixture_meV_per_atom": 15}, "structure": {"cell": {"a": 8.306, "c": 12.519}, "sites": [["Cs", "8h", 0.1803, 0.6803, 0], ["Rb", "4a", 0, 0, 0.25], ["Hg", "4b", 0, 0.5, 0.25], ["H", "4c", 0, 0, 0], ["H", "16l", 0.1237, 0.6237, 0.3349]], "relaxed_in": "r²SCAN", "before_relaxation": {"source": "a calculated one from the Alexandria database", "space_group": "I4/mcm", "cell": {"a": 8.292, "c": 12.482}, "sites": [["Cs", "8h", 0.1814, 0.6814, 0], ["Rb", "4a", 0, 0, 0.25], ["Hg", "4b", 0, 0.5, 0.25], ["H", "4c", 0, 0, 0], ["H", "16l", 0.1254, 0.6254, 0.336]]}}, "notes_on_the_results": {"notes": ["No moments survive from a start with parallel spins.", "The band gap is direct, at Γ."]}, "run_times": {"relaxation_and_ground_state": ["The learned potential PET-MAD, first guess at the structure, which DFT may not use (18 atoms): 12 s on 4 vCPUs (AMD EPYC).", "Our DFT code, r²SCAN single point, 3 runs (18 atoms): from 12 s (16 k-points) to 22 s (5×5×5 k-mesh) on 4 vCPUs (Intel Xeon), summing to 53 s.", "Our DFT code, r²SCAN relaxation (18 atoms, 3×3×3 k-mesh, 5 steps): 21 s on 4 vCPUs (Intel Xeon).", "Our DFT code, r²SCAN single point with band energies (18 atoms, 3×3×3 k-mesh, bands at 37 k-points): 10 s on 16 vCPUs (Intel Xeon).", "Our DFT code, r²SCAN single point with band energies (18 atoms, 3×3×3 k-mesh, bands at 3 k-points): 13 s on 4 vCPUs (Intel Xeon).", "Our DFT code, r²SCAN+SOC single point with band energies (18 atoms, 16 k-points, bands at 8 k-points): 12 s on 16 vCPUs (Intel Xeon).", "Together these used 12 vCPU-minutes."]}}